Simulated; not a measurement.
{"formula": "MoRu6Al5", "space_group": "Immm", "property": "Mössbauer parameters", "of": {"nucleus": "99Ru"}, "method": {"name": "r²SCAN", "program": "dft", "known_error": "In our tests its isomer shifts missed 11 measured ones by 0.06 mm/s on average, of a range of 1.9."}, "notes": ["The parameters are for atoms at rest. Velocities are for the γ ray of 89.4 keV. The coupling is eQVzz, for the excited level's tabulated quadrupole moment Q of +231 mb (Stone, IAEA, INDC(NDS)-0833, 2021). A site's number counts its element's sites in the structure's order.", "The isomer shift is against Ru metal, from the density at the nucleus by a straight line that is fitted to the measured shifts of 11 sites. Four of those are complex ions, which we calculated in salts of our own choice. We haven't compared this nucleus's calculated couplings with measured ones."], "values": {"sites": {"Ru1": {"isomer_shift_mm_per_s": -0.29, "quadrupole_coupling_mm_per_s": 0.21, "Vzz_1e21_V_per_m2": 2.76, "asymmetry": 0.41, "Vzz_axis": "along a"}, "Ru2": {"isomer_shift_mm_per_s": -0.37, "quadrupole_coupling_mm_per_s": 0.18, "Vzz_1e21_V_per_m2": 2.3, "asymmetry": 0.09, "Vzz_axis": "along its bonds to Al and Mo"}}, "mean_isomer_shift_mm_per_s": -0.34}, "structure": {"cell": {"a": 4.251, "b": 6.004, "c": 12.714}, "sites": [["Mo", "2a", 0, 0, 0], ["Ru", "4h", 0, 0.2471, 0.5], ["Ru", "8l", 0, 0.2511, 0.1667], ["Al", "2d", 0.5, 0, 0.5], ["Al", "4i", 0, 0, 0.3321], ["Al", "4j", 0.5, 0, 0.1656]], "relaxed_in": "r²SCAN", "starting_structure": "a calculated one from the Alexandria database"}, "ground_state": {"method": "r²SCAN", "program": "dft", "energy_above_hull_meV_per_atom": 0, "magnetic_order": "none"}, "notes_on_the_results": {"notes": ["At Ru1, a coarser mesh of k-points changes the quadrupole coupling by 0.01 mm/s.", "By Löwdin's projections, Ru1's d orbitals hold 7.51 electrons, and dxy + dx²−y² − (dxz + dyz)/2 − dz² is +0.13, with z along the axis of Vzz; Ru2's d orbitals hold 7.56 electrons, and dxy + dx²−y² − (dxz + dyz)/2 − dz² is +0.12, with z along the axis of Vzz. These counts move charge from anions to cations, so they compare only between sites with like neighbours, and to about 0.03 electron. A positive imbalance makes Vzz more positive, but uneven p orbitals, which aren't counted, often outweigh it."]}, "run_times": {"this_property": ["r²SCAN single point with electric field gradients (12 atoms, 1,125 k-points): 12 s on 16 vCPUs (AMD EPYC).", "r²SCAN single point with electric field gradients (12 atoms, 540 k-points): 21 s on 4 vCPUs (AMD EPYC).", "r²SCAN single point (12 atoms, 540 k-points): 31 s on 4 vCPUs (AMD EPYC).", "Together these used 6.7 vCPU-minutes."]}}